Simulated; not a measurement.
{"formula": "K2FeF5·H2O", "space_group": "C2/c", "property": "relaxed structure and formation energy", "method": {"name": "r²SCAN+U (U = 2.5 eV on Fe)", "program": "dft", "known_error": "On oxides and halides with a U in our tests, it missed measured formation enthalpies by 0.03 eV per atom and volumes by 1% on average. Its competing phases and elements may have used one too. Put on one zero, their energies agreed within 0.13 meV per atom in nine of ten, but about one magnetic run in fifty ended in another state."}, "notes": ["A learned potential took the relaxation's first steps, and DFT finished it. No distortion of lower symmetry was looked for, except any that an order of spins or orbitals brings, so the crystal may be unstable against one.", "The hull is built from a list of measured and predicted phases of these elements, in the same method. Most of those were relaxed by a learned potential and then loosely by DFT, which in a few left the potential's cell as it was.", "The energies of the metals with a U, and of O₂, F₂ and Cl₂, each have a shift that is fitted to measured formation enthalpies.", "In our tests on fluorides of Cr and Co, the method favoured the metal's higher valence by about 0.2 eV per metal atom, which bears on the energy above the hull.", "A label such as F1 counts that element's sites, in the structure's order.", "The formation energy is relative to bcc K, Fe's fitted energy, O₂'s fitted energy, H₂ molecules and F₂'s fitted energy.", "Our list of phases has no other structure of this formula, so none was compared.", "In our tests on five chlorides and bromides, the gap in r²SCAN with a U was up to 1.5 eV too narrow. We have tested no fluoride, whose gap may be several eV too narrow.", "r²SCAN+U can choose the wrong magnetic order, or give one to a crystal that really has none."], "structure": {"cell": {"a": 9.714, "b": 7.879, "c": 7.868, "beta": 97.92}, "sites": [["K", "8f", 0.2027, 0.004, 0.0381], ["Fe", "4e", 0, 0.2958, 0.25], ["O", "4e", 0, 0.5581, 0.25], ["H", "8f", 0.0293, 0.3729, 0.6564], ["F", "4e", 0, 0.0512, 0.25], ["F", "8f", 0.0793, 0.2959, 0.4911], ["F", "8f", 0.1843, 0.3063, 0.1871]], "relaxed_in": "r²SCAN+U (U = 2.5 eV on Fe)", "before_relaxation": {"source": "a calculated one from the Materials Project", "space_group": "C2/c", "cell": {"a": 9.976, "b": 8.029, "c": 7.949, "beta": 96.61}, "sites": [["K", "8f", 0.2027, 0.0012, 0.0372], ["Fe", "4e", 0, 0.297, 0.25], ["O", "4e", 0, 0.5553, 0.25], ["H", "8f", 0.0272, 0.3763, 0.654], ["F", "4e", 0, 0.0545, 0.25], ["F", "8f", 0.0746, 0.2967, 0.4912], ["F", "8f", 0.1825, 0.3044, 0.1873]]}}, "values": {"formation_energy_eV_per_atom": -2.423, "energy_above_hull_meV_per_atom": 2, "band_gap_eV": 3.81, "gap_is_direct": true, "least_direct_gap_eV": 3.81, "density_g_per_cm3": 2.75, "volume_Å3_per_atom": 13.56, "magnetic_order": "antiferromagnetic", "kind_of_order_is_decided_in_this_method": true, "net_moment_μB_per_formula_unit": 0.0, "dimensions_of_bonding": 3, "is_polar": false, "nearest_neighbours_Å": {"O–H": 0.99, "H–F": 1.57, "Fe–F": 1.92, "K–F": 2.65}, "neighbours": {"K": "7 F at 2.65 to 2.82 Å and 1 O at 3.16 Å", "Fe": "5 F (2 at 1.92, 1 at 1.93 and 2 at 1.95 Å) and 1 O at 2.07 Å [FeF₅O octahedron]", "O": "2 H at 0.99 Å (113° apart), 1 Fe at 2.07 Å and 2 K at 3.16 Å", "H": "1 O at 0.99 Å, facing 1 F at 1.57 Å (O–H···F 169°)", "F1": "1 Fe at 1.93 Å and 4 K (2 at 2.77 and 2 at 2.82 Å)", "F2": "1 H at 1.57 Å (bonded to another atom), 1 Fe at 1.95 Å and 2 K at 2.65 and 2.71 Å", "F3": "1 Fe at 1.92 Å and 3 K (2 at 2.67 and 1 at 2.77 Å)"}, "shortest_distances_of_other_pairs_Å": {"K–Fe": 3.53, "K–K": 3.9}, "lowest_mixture_of_other_formulas": [{"formula": "K2FeF5", "space_group": "C2/m", "share_of_atoms": 0.727, "formation_energy_eV_per_atom": -2.925, "structure_is_from": "the Materials Project"}, {"formula": "H2O", "space_group": "Cmc2_1", "share_of_atoms": 0.273, "formation_energy_eV_per_atom": -1.094, "structure_is_from": "the Materials Project"}], "energy_above_that_mixture_meV_per_atom": 2}, "notes_on_the_results": {"notes": ["The relaxed crystal is itself among the listed phases, one from the Materials Project, and the Materials Project or the COD lists a sample in its space group.", "Occupations of the d shells' natural orbitals, out of 1 for each spin, with U = 2.5 eV on Fe: Fe, majority 1.00 × 2, 0.99 × 3 and minority 0.22, 0.20, 0.08 × 2, 0.07.", "The band gap is direct, at the zone-boundary point k = (0, 0, 0.5). The conduction bands are as low at the zone-boundary point k = (0.5, 0.5, −0.5), to within 0.01 eV. Here k is in the reciprocal axes of the conventional cell."]}, "run_times": {"relaxation_and_ground_state": ["The learned potential PET-OMat, first guess at the structure, which DFT may not use (22 atoms): 13 s on 4 vCPUs (AMD EPYC).", "r²SCAN+U single point, 4 runs (22 atoms, spin-polarised): from 17 s (36 k-points) to 23 s (32 k-points, light settings) on 4 vCPUs (AMD EPYC), summing to 78 s.", "r²SCAN+U single point, 10 runs (spin-polarised): from 11 s (44 atoms, 16 k-points, light settings) to 33 s (22 atoms, 147 k-points) on 16 vCPUs (AMD EPYC), summing to 2.4 min.", "r²SCAN+U relaxation (22 atoms, 36 k-points, spin-polarised, 7 steps): 19 s on 16 vCPUs (AMD EPYC).", "r²SCAN+U single point (22 atoms, 32 k-points, light settings): 23 s on 4 vCPUs (AMD EPYC).", "r²SCAN+U single point with band energies, 2 runs (22 atoms, 147 k-points, spin-polarised): 43 s (bands at 46 k-points) and 56 s (bands at 86 k-points) on 16 vCPUs (AMD EPYC).", "Together these used 77 vCPU-minutes."]}}